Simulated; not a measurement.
{"formula": "UOSeI", "space_group": "R3m", "property": "effective masses", "method": {"name": "r²SCAN+rVV10 without spin–orbit coupling or phonons, as the bare bands' conductivity masses, averaged over each edge's carriers at 300 K", "program": "The DFT code and BoltzTraP2 26.3.1", "known_error": "Our tests don't cover masses that fail their checks, or that are from a gap under 0.1 eV."}, "notes": ["Carrier masses, by BoltzTraP2 on the DFT code's bands in r²SCAN+rVV10 without spin–orbit coupling, whose gap is 0.08 eV. They are averaged over the carriers in all of a band edge's valleys at 300 K, with one relaxation time, and over magnetic domains. The figures in these notes are only a guide, and aren't given as values.", "The calculated cell is nearly 4 copies of a smaller one. That folds the bands, so the next band can be the same one, brought from another wavevector.", "In reality an actinide's 5f bands are much changed by spin–orbit coupling and by correlation, which are left out, so the figures for any edge that is made of them are only a rough guide.", "The remaining notes are on the crystal's structure and ground state.", "A partly filled 5f shell has several states in r²SCAN, and a calculation can end in one that is up to 0.1 eV per atom above the lowest, with another gap and another ranking of the magnetic orders.", "The ground state's moments on uranium are the spins alone, without the orbital moments that spin–orbit coupling brings. The real moments on uranium, and their order, may be quite different, or they may vanish.", "r²SCAN puts the filled 5f levels of uranium too high and the empty ones too low, so the real gap may be much wider than r²SCAN's, as it was by 1.5 to 2 eV in our tests of three dioxides.", "r²SCAN+rVV10 can choose the wrong magnetic order, or give one to a crystal that really has none."], "caution": "Some of these results are doubtful; see the notes after them.", "values": {"electron_mass_mₑ": null, "hole_mass_mₑ": null}, "structure": {"cell": {"a": 3.857, "c": 22.203}, "sites": [["U", "3a", 0, 0, 0], ["O", "3a", 0, 0, 0.3247], ["Se", "3a", 0, 0, 0.7479], ["I", "3a", 0, 0, 0.5573]], "relaxed_in": "r²SCAN+rVV10", "starting_structure": "a calculated one from the Alexandria database"}, "ground_state": {"method": "r²SCAN+rVV10", "program": "dft", "energy_above_hull_meV_per_atom": 97, "magnetic_order": "ferromagnetic", "kind_of_order_is_decided_in_this_method": false}, "notes_on_the_results": {"notes": ["Electrons: 3.18 mₑ in the ab plane and 34.9 along c, with a harmonic mean of 4.56. Their density-of-states mass, that of one band with both spins which would hold as many carriers as all their valleys do, is 5.96 mₑ. At the edge's own wavevector, the next band of its spin lies 0.13 eV higher. Among the states within 0.1 eV of the edge, that vertical distance falls to zero. The other spin's edge lies about 0.55 eV higher.", "Holes: 0.55 mₑ in the ab plane and 3.28 along c, with a harmonic mean of 0.76. Their density-of-states mass, that of one band with both spins which would hold as many carriers as all their valleys do, is 1.16 mₑ. Two bands of one spin meet at the edge, to within 5 meV. The other spin's edge lies about 0.03 eV lower.", "With a gap under 0.1 eV the masses are unsure, since a slight error in the levels could close it, or change a light mass greatly.", "The remaining notes are on the crystal's structure and ground state.", "The magnetic order is undecided, since the lowest states are too close to rank with confidence.", "A distortion to a lower symmetry shifts atoms by up to 0.03 Å, which is averaged out in the structure that is given."]}, "run_times": {"this_property": ["r²SCAN+rVV10 single point with band energies, 7 runs (16 atoms, 240 k-points, spin-polarised): from 75 s (bands at 1 k-point) to 5.7 min (bands at 320 k-points) on 16 vCPUs (Intel Xeon), summing to 22 min.", "BoltzTraP2, band interpolation and Boltzmann transport (16 atoms, 13 bands, 748 irreducible k-points): 29 s on 4 vCPUs (AMD EPYC).", "Together these used 6.0 vCPU-hours."]}}